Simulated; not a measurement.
{"formula": "Rh2SnSi", "space_group": "Pmmn", "property": "relaxed structure and formation energy", "method": {"name": "r²SCAN", "program": "dft", "known_error": "On alloys and other crystals with few anions or none in our tests, it missed measured formation enthalpies by 0.05 eV per atom and volumes by 1.5% on average. Its competing phases and elements may have used one too. Put on one zero, their energies agreed within 0.13 meV per atom in nine of ten, but about one magnetic run in fifty ended in another state."}, "notes": ["A learned potential took the relaxation's first steps, and DFT finished it. No distortion of lower symmetry was looked for, except any that an order of spins or orbitals brings, so the crystal may be unstable against one.", "The values with spin–orbit coupling rest on a further run, with no atom moved. All the others leave it out.", "The hull is built from a list of measured and predicted phases of these elements, in the same method. Most of those were relaxed by a learned potential and then loosely by DFT, which in a few left the potential's cell as it was.", "In our tests the cohesive energies of 22 transition metals missed by 0.4 eV per atom on average, and a compound carries its elements' errors in proportion.", "The states at the Fermi level are averaged over about 0.1 eV.", "The formation energy is relative to fcc Rh, grey Sn and diamond Si.", "r²SCAN puts grey tin, the reference for Sn, about 0.1 eV per atom too far below white tin, the metal (against the real difference in Mehl et al., arXiv:2010.07168). So a metal's formation energy can be about 0.1 eV too high for each Sn atom, as our fit to measured intermetallics also finds, with a wide scatter. That changes its energy above the hull only where elemental Sn is a competing phase."], "structure": {"origin_choice": 2, "cell": {"a": 3.659, "b": 5.664, "c": 6.35}, "sites": [["Rh", "4e", 0.25, 0.0021, 0.1935], ["Sn", "2a", 0.25, 0.25, 0.5703], ["Si", "2b", 0.25, 0.75, 0.8933]], "relaxed_in": "r²SCAN", "before_relaxation": {"source": "a calculated one from the Open Quantum Materials Database", "space_group": "Pmmn", "origin_choice": 2, "cell": {"a": 3.664, "b": 5.712, "c": 6.441}, "sites": [["Rh", "4e", 0.25, 0.0015, 0.1939], ["Sn", "2a", 0.25, 0.25, 0.5686], ["Si", "2b", 0.25, 0.75, 0.8938]]}}, "values": {"formation_energy_eV_per_atom": -0.702, "energy_above_hull_meV_per_atom": 0, "cohesive_energy_eV_per_atom": 5.4, "band_gap_eV": 0.0, "states_at_fermi_level_per_eV_per_atom": 0.29, "unenhanced_sommerfeld_coefficient_mJ_per_K2_per_mol_of_atoms": 0.67, "density_g_per_cm3": 8.9, "volume_Å3_per_atom": 16.45, "magnetic_order": "none", "formation_energy_with_spin_orbit_eV_per_atom": -0.697, "band_gap_with_spin_orbit_eV": 0.0, "states_at_fermi_level_with_spin_orbit_per_eV_per_atom": 0.29, "dimensions_of_bonding": 3, "is_polar": false, "nearest_neighbours_Å": {"Rh–Si": 2.37, "Rh–Sn": 2.76}, "neighbours": {"Rh": "3 Si (2 at 2.37 and 1 at 2.38 Å), 3 Sn (2 at 2.76 and 1 at 2.77 Å) and 4 Rh (1 at 2.81, 1 at 2.86 and 2 at 3.06 Å)", "Sn": "6 Rh (4 at 2.76 and 2 at 2.77 Å)", "Si": "6 Rh (4 at 2.37 and 2 at 2.38 Å) [distorted trigonal prism]"}, "shortest_distances_of_other_pairs_Å": {"Sn–Si": 3.47, "Sn–Sn": 3.49, "Si–Si": 3.63}, "lowest_mixture_of_other_formulas": [{"formula": "Rh3Si2", "space_group": "P-3m1", "share_of_atoms": 0.625, "formation_energy_eV_per_atom": -0.858, "structure_is_from": "the Materials Project"}, {"formula": "RhSn2", "space_group": "Fm-3m", "share_of_atoms": 0.375, "formation_energy_eV_per_atom": -0.407, "structure_is_by_analogy": true}], "energy_above_that_mixture_meV_per_atom": -13}, "notes_on_the_results": {"notes": ["Another structure of this formula, one built by analogy with a form of Rh₂SnGe, in space group P2_1/c, lies 1 meV per atom above the crystal, which counts as a tie, and its volume is about 2% smaller.", "The relaxed crystal is itself among the listed phases, one from OQMD.", "No lower state came from starting with parallel spins."]}, "run_times": {"relaxation_and_ground_state": ["The learned potential PET-MAD, first guess at the structure, which DFT may not use (8 atoms): 11 s on 4 vCPUs (AMD EPYC).", "r²SCAN single point, 5 runs (8 atoms): from 8 s (224 k-points, spin-polarised, light settings) to 15 s (672 k-points) on 4 vCPUs, summing to 53 s.", "r²SCAN relaxation (8 atoms, 280 k-points, 5 steps): 5 s on 16 vCPUs (AMD EPYC).", "r²SCAN relaxation (8 atoms, 672 k-points, 4 steps): 33 s on 4 vCPUs (Intel Xeon 6975P-C).", "r²SCAN single point with band energies (8 atoms, 320 k-points, bands at 300 k-points): 15 s on 4 vCPUs (Intel Xeon 6975P-C).", "r²SCAN single point with density of states (8 atoms, 160 k-points, 1,280-point k-mesh for the density of states): 16 s on 4 vCPUs (Intel Xeon Platinum 8488C).", "r²SCAN+SOC single point with density of states (8 atoms, 160 k-points, 1,280-point k-mesh for the density of states): 37 s on 4 vCPUs (AMD EPYC 9R45).", "Together these used 12 vCPU-minutes."]}}